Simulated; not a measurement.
{"formula": "Ca2MnAl2Si3O13", "space_group": "P2_1/m", "property": "effective masses", "method": {"name": "r²SCAN+U without spin–orbit coupling or phonons, as the bare bands' conductivity masses, averaged over each edge's carriers at 300 K", "program": "The DFT code and BoltzTraP2 26.3.1"}, "notes": ["A carrier's mass is the harmonic mean over directions.", "The distance to the next band is the least at one k-point, among the states within 0.1 eV of the edge.", "A density-of-states mass is that of one band with both spins which would hold as many carriers.", "The moments are held in their order, which a real crystal may have lost at 300 K. Another order, even of nearly the same energy, can halve or double a heavy mass.", "Values are capped at 50 mₑ. A heavier mass is only rough, and the interpolation's noise can make it far too light.", "These masses can depend strongly on the U, and with the same U two codes differed by a quarter in one of our tests. Real carriers in such a crystal may hop as small polarons, which are left out.", "Coordinates of k are in the reciprocal axes of the conventional cell.", "The remaining notes are on the crystal's structure and ground state.", "In our tests on oxides, the gap in r²SCAN with a U missed measured ones by 0.5 eV on average, and was about as often too wide as too narrow.", "r²SCAN+U can choose the wrong magnetic order, or give one to a crystal that really has none."], "caution": "Some of these results are doubtful; see the notes after them.", "values": {"electron_mass_mₑ": 26, "electron_masses_by_direction_mₑ": {"along b": 10, "at 10° from the normal to the ab plane": "over 50", "at 10° from a": "over 50"}, "electron_density_of_states_mass_mₑ": 11, "effective_density_of_conduction_states_at_300_K_per_cm3": 9.1e+20, "conduction_bottom_at": "zone-boundary point k = (0, 0, 0.5)", "distance_to_the_next_conduction_band_of_its_spin_eV": 0.02, "distance_to_the_conduction_bottom_of_the_other_spin_eV": 0.53, "hole_mass_mₑ": 19, "hole_masses_by_direction_mₑ": {"along b": 6.9, "at 8° from c": "over 50", "at 8° from the normal to the bc plane": "over 50"}, "hole_density_of_states_mass_mₑ": 17, "effective_density_of_valence_states_at_300_K_per_cm3": 1.7e+21, "valence_top_at": "near k = (0.5, 0.44, −0.03)", "distance_to_the_next_valence_band_of_its_spin_eV": 0.0, "distance_to_the_valence_top_of_the_other_spin_eV": 0.01}, "structure": {"cell": {"a": 8.879, "b": 5.729, "c": 10.079, "beta": 111.6}, "sites": [["Ca", "2e", 0.2203, 0.25, 0.5882], ["Ca", "2e", 0.5842, 0.25, 0.8382], ["Mn", "2a", 0, 0, 0], ["Al", "2d", 0.5, 0, 0.5], ["Al", "2e", 0.9769, 0.25, 0.2806], ["Si", "2e", 0.3027, 0.25, 0.981], ["Si", "2e", 0.6014, 0.25, 0.2652], ["Si", "2e", 0.8669, 0.25, 0.675], ["O", "2e", 0.028, 0.25, 0.1268], ["O", "2e", 0.3114, 0.25, 0.8282], ["O", "2e", 0.3699, 0.25, 0.4459], ["O", "2e", 0.4936, 0.25, 0.0919], ["O", "2e", 0.6723, 0.25, 0.6168], ["O", "2e", 0.7884, 0.25, 0.2864], ["O", "2e", 0.9428, 0.25, 0.8588], ["O", "4f", 0.0589, 0.5158, 0.3696], ["O", "4f", 0.2182, 0.0187, 0.0202], ["O", "4f", 0.4401, 0.5185, 0.6645]], "relaxed_in": "r²SCAN+U (U = 1.7 eV on Mn)", "starting_structure": "a calculated one from the Alexandria database"}, "ground_state": {"method": "r²SCAN+U", "program": "dft", "energy_above_hull_meV_per_atom": 67, "magnetic_order": "ferromagnetic", "kind_of_order_is_decided_in_this_method": false}, "notes_on_the_results": {"notes": ["Electrons, whose edge lies at the zone-boundary point k = (0, 0, 0.5): 10.5 mₑ along b, 60 at 10° from the normal to the ab plane and 200 at 10° from a, with a harmonic mean of 25.7. Their density-of-states mass, that of one band with both spins which would hold as many carriers as all their valleys do, is 11.0 mₑ. At the edge's own wavevector, the next band of its spin lies 0.62 eV higher. Among the states within 0.1 eV of the edge, that vertical distance falls to about 0.02 eV. The other spin's edge lies about 0.53 eV higher.", "Holes, whose edge lies at a point near k = (0.5, 0.44, −0.03): 6.88 mₑ along b, 130 at 8° from c and 320 at 8° from the normal to the bc plane, with a harmonic mean of 19.2. Their density-of-states mass, that of one band with both spins which would hold as many carriers as all their valleys do, is 16.6 mₑ. At the edge's own wavevector, the next band of its spin lies 0.01 eV lower. Among the states within 0.1 eV of the edge, that vertical distance falls to zero. The other spin's edge lies about 0.01 eV lower.", "HSE06 puts the conduction bottom near k = (0, 0.17, 0.5), so the electrons' masses may differ from these.", "The gap of these bands, 0.30 eV, is well under HSE06's, 1.47, but HSE06 can overstate the gaps of such compounds, so either may be the nearer.", "The real crystal may be a metal, without these band edges.", "The remaining notes are on the crystal's structure and ground state.", "The magnetic order is undecided, since the lowest states are too close to rank with confidence."], "on_the_method": {"known_error": "We have no test on magnets or on bands as narrow as its electrons' and holes', whose masses depend strongly on the functional and the U, and whose real carriers often hop as small polarons."}}, "run_times": {"this_property": ["r²SCAN+U single point with band energies, 7 runs (42 atoms, 96 k-points, spin-polarised): from 37 s (bands at 2 k-points) to 3.6 min (bands at 320 k-points) on 16 vCPUs (AMD EPYC), summing to 15 min.", "BoltzTraP2, band interpolation and Boltzmann transport (42 atoms, 6 bands, 675 irreducible k-points): 28 s on 4 vCPUs (AMD EPYC).", "Together these used 4.0 vCPU-hours."]}}